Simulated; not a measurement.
{"formula": "ZrPd6Te", "space_group": "P4/mmm", "property": "optical response and colour of a metal", "method": {"name": "r²SCAN", "program": "dft", "known_error": "In our tests on 21 metals, its reflectance near 633 nm missed the measured one by 4 percentage points in the median, but by 19 to 28 in copper, TiN and AuAl₂, and in an earlier test by 38 in VN."}, "notes": ["The spectrum is that of independent particles, without local fields or spin–orbit coupling. The free electrons' damping isn't calculated, but taken as 0.1 eV. The transitions between bands are smeared by 0.1 eV, and their lifetimes, which would smooth peaks and dips, are left out.", "A reflectance is a flat surface's at normal incidence, and the colour is that of its mirror reflection in daylight. They and ε are means over polarisations. The film is free-standing and has that mean ε, and the sunlight is AM1.5G. The sphere is far smaller than the wavelength, and a value for a range is a mean over photon energy. The dip is the lowest clear local minimum from 390 to 750 nm, and its place is only rough.", "The lowest plasmon is taken as the first energy at which ε₁ rises through zero with an ε₂ under 2, or under 5 if that zero is sharp. The strongest peak of energy loss can lie far higher. Over 8 eV ε₁ often grazes zero, so the plasmon can be many eV wide, and another zero could have counted. Its energy hasn't been tested against measurement."], "values": {"unscreened_plasma_energy_of_free_electrons_eV": 3.74, "least_unscreened_plasma_energy_over_polarisations_eV": 3.3, "polarisation_of_plasmon_and_onset": "across c", "lowest_plasmon_eV": 12.08, "interband_onset_eV": null, "reflectance_percent": {"450 nm": 54, "550 nm": 54, "633 nm": 52, "650 nm": 51}, "permittivity_at_633_nm": {"ε1": 11, "ε2": 24}, "dip_in_reflectance": {"wavelength_nm": 720, "reflectance_percent": 46}, "interband_ε2": {"0.5 eV": 61, "0.75 eV": 31, "1 eV": 25, "1.25 eV": 23, "1.5 eV": 17, "2 eV": 24, "3 eV": 15, "5 eV": 9.0}, "colour_CIELAB": {"L*": 78, "a*": -2, "b*": 0, "C*": 2}, "sunlight_absorbed_by_an_opaque_piece_percent": 45, "daylight_through_a_10_nm_film_percent": 18, "width_of_hyperbolic_range_eV": 0.0, "absorption_of_a_small_sphere_in_water_um2_per_um3": {"400 to 700 nm": 12, "700 to 1350 nm": 6.0}, "mean_interband_ε2_from_800_to_2500_nm": 28}, "structure": {"cell": {"a": 4.018, "c": 8.151}, "sites": [["Zr", "1a", 0, 0, 0], ["Pd", "1c", 0.5, 0.5, 0], ["Pd", "1d", 0.5, 0.5, 0.5], ["Pd", "4i", 0, 0.5, 0.2386], ["Te", "1b", 0, 0, 0.5]], "relaxed_in": "r²SCAN", "starting_structure": "a calculated one from the Alexandria database"}, "ground_state": {"method": "r²SCAN", "program": "dft", "energy_above_hull_meV_per_atom": 57, "magnetic_order": "none"}, "notes_on_the_results": {"notes": ["The free electrons' plasma energy is 3.74 eV (3.9 across c and 3.3 along c). The plasmon is given for light polarised across c, where the crystal conducts best. That polarisation's ε₁ first rises through zero at 1.27 eV, but with an ε₂ of 14 that is too damped to count as a plasmon. The lowest zero that is sharp, or has little loss, is the plasmon at 12.08 eV.", "Up to 8 eV, the mean ε₂ of the transitions between bands has a local peak of 25 at 2.2 eV. For light polarised across c, the ε₂ of the transitions between bands is already over 1 at 0.3 eV, the lowest energy that is looked at, so no onset is given. A clear window, in which it stays under 1 just above the plasmon, is looked for only where the plasmon lies under 5 eV.", "At 633 nm, depending on the polarisation, it reflects 51% across c and 53% along c, a contrast of 2 points.", "Between 0.5 and 5 eV, a small sphere of it in water absorbs with its most prominent peak at 1.31 eV, where its cross-section for each volume is 7.2 μm² per μm³ and ε is 1.7 + 14i for the polarisation that absorbs most. By 5 eV that cross-section has risen further, to 59. The sphere's plasmon needs ε₁ near −3.5 and a small ε₂.", "From 0.60 eV to 1.26 eV, ε₁ is negative for one polarisation and positive for another, and that is the widest of several such stretches. But to count as hyperbolic it has to be larger in size than ε₂ in both, and no such range is 0.05 eV wide. Within that stretch it comes nearest at 0.88 eV, where ε is −19 + 28i across c and 20 + 33i along c."]}, "run_times": {"this_property": ["r²SCAN single point with independent-particle optics (8 atoms, 486 k-points, 144 bands, k·p interpolation between the k-points): 1.9 min on 4 vCPUs (AMD EPYC)."]}}